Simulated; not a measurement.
{"formula": "BaAl2Si2", "space_group": "I4/mmm", "property": "orbital make-up of the electronic states", "method": {"name": "r²SCAN, with Löwdin's projections of the states", "program": "our DFT code", "known_error": "In our tests on 61 crystals, our DFT code and VASP agreed within 0.05 eV on a centre and 1 point on a share nine times in ten, but another choice of orbitals often changes a share by 10 to 60% of itself, and typically moves a centre by 0.1 eV, or by 0.3 for an early metal's d and 0.7 for a metal's p."}, "notes": ["Our DFT code projects the states on free atoms' orbitals, made orthogonal by Löwdin's method, and our own script averages over energy, so counts and shares are approximate.", "A shell's centre is the mean energy of the middle 80% of its filled states, over all its element's atoms, and its marks are the means around their 10% and 90% points. Its count includes its share of the bonds, so a formally empty shell has one too.", "Energies are from the Fermi level, and states are counted down to −17 eV. A shell may have gaps between its marks, so its centre is a mean and needn't be a level. Weight in a distant band can pull a mark far out, and the centre too.", "Densities of states are of both spins, and are converged to about 5%, except beside narrow peaks and in dips. Those at the Fermi level are averaged over about 0.1 eV, so beside a steep edge they take in its tail.", "The rest of the states lies in shells that aren't named, such as most elements' outer s, or in no orbital, as between the atoms. Most metals' empty p shells aren't projected on, so their neighbours' counts and shares take in part of that weight.", "The empty d shell of Ba is projected on for the shares, and not for the counts.", "The d shell of Ba is wide enough to take in part of the neighbours' states, so its weight at the Fermi level can be too high.", "These states are calculated without spin–orbit coupling, which would split Ba 5p.", "The remaining notes are on the crystal's structure and ground state.", "A crystal with this formula and space group has been made, but this one began from another, predicted structure, and needn't have the same arrangement of atoms."], "values": {"filled_shells": {"Ba 5p": {"electrons_per_atom": 5.9, "centre_eV": -13.78, "lower_mark_eV": -13.9, "upper_mark_eV": -12.3}, "Al 3p": {"electrons_per_atom": 2.3, "centre_eV": -3.83, "lower_mark_eV": -9.7, "upper_mark_eV": -1.1}, "Si 3p": {"electrons_per_atom": 3.0, "centre_eV": -3.07, "lower_mark_eV": -7.2, "upper_mark_eV": -0.8}}, "states_at_the_fermi_level_per_eV_per_atom": 0.29, "mean_states_per_eV_per_atom_in_ranges_from_the_fermi_level": {"−1.5 to 0 eV": 0.33, "−0.3 to 0 eV": 0.27, "0 to 0.3 eV": 0.29, "0 to 1.5 eV": 0.45}, "shares_at_the_fermi_level_percent": {"Si 3p": 43, "Al 3p": 28, "Ba 5d": 11, "the rest": 18}, "states_at_the_fermi_level_per_eV_per_atom_of_its_element": {"Ba 5d": 0.16, "Al 3p": 0.21, "Si 3p": 0.32}}, "structure": {"cell": {"a": 4.675, "c": 10.212}, "sites": [["Ba", "2a", 0, 0, 0], ["Al", "4e", 0, 0, 0.3662], ["Si", "4d", 0, 0.5, 0.25]], "relaxed_in": "r²SCAN", "starting_structure": "a calculated one from the Alexandria database"}, "ground_state": {"method": "r²SCAN", "program": "our DFT code", "energy_above_hull_meV_per_atom": 130, "magnetic_order": "none"}, "notes_on_the_results": {"notes": ["Within 1.5 eV of the Fermi level the density of states, per eV and atom and averaged over about 0.1 eV, is highest (0.74) at +1.25 eV. Within 1.5 eV of the Fermi level it is lowest (0.26) at +0.35 eV.", "The remaining notes are on the crystal's structure and ground state.", "The crystal lies 130 meV per atom above another structure of this formula, a measured one (COD 4308097) in space group Pnma."]}, "run_times": {"this_property": ["Our DFT code, r²SCAN single point with density of states, 2 runs (5 atoms, 8×8×8 k-mesh, 16×16×16 k-mesh for the density of states): 19 to 29 s each on 4 vCPUs (Intel Xeon).", "Of these, the runs added for the analysis of the shells (methods run: r²SCAN) used 1.9 vCPU-minutes.", "Of these, the runs added for the analysis of the Fermi level (methods run: r²SCAN) used 76 vCPU-seconds.", "A calculation may also rest on runs that weren't added for it."]}}